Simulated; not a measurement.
{"formula": "BaSr2Al", "space_group": "P4/mmm", "property": "plasma frequency and Fermi velocity", "method": {"name": "r²SCAN", "program": "The DFT code and BoltzTraP2 26.3.1", "known_error": "In our tests on 28 metals, its plasma frequencies missed the measured ones by 13% in the median and were mostly too high, most of all in the magnets Fe and FeSn, at 1.7 and 2.6 times the measured."}, "notes": ["BoltzTraP2 interpolated the bands from 162 irreducible k-points. The sums over the Fermi surface are at 300 K, without spin–orbit coupling. The plasma frequency is Drude's, unscreened. All electrons are taken to have one mean free path λ, which isn't calculated. Correlations that make electrons heavier are left out.", "These are the figures of the magnetic order that is given, and can change much with that order."], "caution": "The crystal's structure or ground state is in some doubt; see the notes after the results.", "structure": {"cell": {"a": 4.038, "c": 11.063}, "sites": [["Ba", "1a", 0, 0, 0], ["Sr", "2h", 0.5, 0.5, 0.3267], ["Al", "1b", 0, 0, 0.5]], "relaxed_in": "r²SCAN", "starting_structure": "a calculated one from the Alexandria database"}, "values": {"plasma_frequency_eV": 2.86, "rms_fermi_velocity_1e5_m_per_s": 4.77, "resistivity_times_mean_free_path_1e-16_ohm_m2": 30.6, "lowest_plasma_frequency_eV": 0.49, "highest_plasma_frequency_eV": 3.48, "resistivity_times_mean_free_path_along_best_axis_1e-16_ohm_m2": 20.7, "resistivity_times_mean_free_path_along_worst_axis_1e-16_ohm_m2": 731}, "ground_state": {"method": "r²SCAN", "program": "dft", "energy_above_hull_meV_per_atom": 77, "magnetic_order": "antiferromagnetic"}, "notes_on_the_results": {"notes": ["The plasma frequency is 3.48 eV in the ab plane and 0.49 along c, with a root mean square of 2.86. On their own k-mesh, these sums have 0.62 states per eV and atom at the Fermi level.", "The resistivity times λ is 20.7 × 10⁻¹⁶ Ω m² in the ab plane and 731 along c, with a harmonic mean of 30.6.", "The remaining notes are on the crystal's structure and ground state.", "Only some starts reach its moments, and DFT often gives such a metal moments that the real one lacks, so this one's may not be real."]}, "run_times": {"this_property": ["r²SCAN single point with band energies, 5 runs (8 atoms, 288 k-points, spin-polarised): from 11 s (bands at 162 k-points) to 52 s (bands at 320 k-points) on 16 vCPUs, summing to 2.4 min.", "BoltzTraP2, band interpolation and Boltzmann transport, 3 runs (8 atoms, 12 bands): from 5 s (40 irreducible k-points) to 5 s (162 irreducible k-points) on 4 vCPUs (Intel Xeon), summing to 15 s.", "Together these used 40 vCPU-minutes."]}}